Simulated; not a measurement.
{"material": "amorphous SiO₂/largely crystalline HfO₂ with an oxide layer of 75% Po and 25% Ra", "family": "dipole layers between amorphous silica and largely crystalline hafnia", "design": {"dopant": "Ra", "codopant": "Po", "share": 75}, "added_cations_1e14_per_cm2": {"Po": 5.44, "Ra": 1.81}, "method": "Learned potentials made this structure. NEP89 quenched the two films, and PET-MAD relaxed them, and then, with every mass set to 25 u, melted the middle of the stack at 5000 K, held it at 3200 K for 4.5 ps, cooled it to 1400 K in 9 ps and then to 100 K, and relaxed it. r²SCAN at 500 eV (PAW, Γ point, dipole correction) then relaxed it for up to 12 steps, towards 0.12 eV/Å. Atoms tagged 0 stayed where the potentials put them, and those tagged 2 moved as one body. The undoped stacks' and crystalline oxides' values were calculated beforehand in the DFT code, with the same PAW files. A threshold shift is the vacuum step of a blank, which is the same stack with a layer of HfO₂, less this stack's.", "check_against_measurements": "This method missed its check: for six elements, differences between mean shifts were 0.32 V off, where 0.25 was allowed and predicting no change gives 0.44. That supports a large change's direction, and not its size. The other quantities are unchecked. No measured shift was compared for Po. No measured shift was compared for Ra.", "limits": "There is no silicon channel, gate metal or fixed charge, and the layer was put at the interface by hand. The potentials have no explicit long-range electrostatics. PET-MAD's energies favour large dipoles more than r²SCAN's do, so it probably exaggerates differences between layers. The slab's free faces can set its gap. The melt's height is fixed by an assumed volume for each oxide, which the added thickness mostly repeats.", "note": "This is one small glass. Its step scatters from glass to glass by 0.6 to 1.2 V, depending on the layer, so only the mean of many is a prediction. A state's shares are as the DFT code divides it among the atoms, and another division would give other shares.", "zero_of_the_shifts": "The blank only adds HfO₂ to HfO₂, which should shift nothing, yet its vacuum step lies 0.26 ± 0.05 V from that of the stack with no layer, for an unknown cause. So the zero of these shifts is unsure by about that much, and those from the blank were mostly more negative than the measured ones.", "threshold_shift_of_all_cells_V": {"mean": -1.266, "standard_error": 0.074, "cells": 126, "mean_from_the_stack_with_no_layer": -0.997}, "r2SCAN": {"vacuum_step_hafnia_less_silica_eV": -1.182, "slab_gap_eV": 0.65, "highest_filled_state_shares": {"O": 0.33, "Si": 0.02, "Hf": 0.0, "Po": 0.64, "Ra": 0.0}, "lowest_empty_state_shares": {"O": 0.46, "Si": 0.01, "Hf": 0.04, "Po": 0.48, "Ra": 0.01}, "threshold_shift_V": -0.676, "largest_force_left_eV_per_angstrom": 0.507, "dopants": {"Po": {"effective_coordination_number": 3.58, "oxygen_bond_angstrom": 2.107, "share_of_its_oxygens_on_Si": 0.48, "share_of_its_oxygens_on_Hf": 0.52}, "Ra": {"effective_coordination_number": 6.65, "oxygen_bond_angstrom": 2.847, "share_of_its_oxygens_on_Si": 0.27, "share_of_its_oxygens_on_Hf": 0.87}}, "Si_O_Si_bridges": 41, "oxygens_on_one_Si": 14, "O_O_bonds": 1}, "structure_from_the_learned_potentials": {"cell_angstrom": [10.5, 10.5, 30.0], "elements": "O O Si O Si O O O O O Si Si O O O O O O O Si O O Si O O O O O Si O O O O Si O Si O Si O O Si O O O Si O O O Si O Si Si Si Si Si O O O O O O O O O Si Si Si Si O Si O Si Hf O O O Hf Hf O O O O O O Hf Hf O O O O O O O O O O O O O O O Hf Hf O O Hf Hf O O Hf Hf O O O Hf O O Hf Hf Hf O Hf O O O O O Hf O O Hf Hf O Hf O O O O Hf Hf O O Hf Hf O Po Ra O O O O O O Po O O Po O Po O O Ra Po O Po O", "tags": "0001001101111000001110110011010100000101011001001011111111001111100000001122122121212221211112212222221121111222212211221121211222112111121211121111111111111111111111", "positions_angstrom": [[3.497, 2.172, 6.386], [4.709, 10.22, 8.713], [0.591, 2.062, 8.748], [7.514, 2.62, 9.507], [2.102, 1.363, 6.396], [1.678, 7.81, 5.288], [0.823, 1.943, 10.328], [5.499, 3.954, 10.57], [9.574, 1.588, 8.404], [8.511, 0.504, 10.651], [6.965, 4.077, 9.86], [7.832, 6.311, 11.636], [4.998, 8.279, 10.54], [1.025, 2.388, 5.731], [9.637, 4.157, 6.479], [4.038, 8.484, 5.94], [7.383, 0.137, 8.355], [5.687, 0.768, 6.546], [3.342, 10.156, 11.061], [8.411, 7.29, 14.478], [0.204, 6.006, 10.282], [10.448, 8.305, 9.021], [4.576, 2.684, 10.149], [7.901, 4.845, 10.924], [1.365, 6.654, 7.669], [8.922, 6.267, 8.1], [8.463, 7.326, 10.529], [2.568, 8.135, 9.822], [2.509, 8.99, 6.046], [9.201, 9.833, 12.839], [2.26, 10.498, 5.521], [7.473, 2.709, 15.816], [4.19, 7.248, 8.317], [8.236, 1.189, 9.223], [9.948, 6.637, 5.753], [6.011, 10.142, 7.687], [7.526, 5.428, 6.059], [3.927, 9.252, 9.845], [5.747, 3.474, 6.461], [2.76, 6.108, 11.828], [4.978, 2.168, 7.001], [9.906, 7.993, 14.538], [7.521, 1.357, 12.913], [4.911, 2.234, 8.644], [9.001, 5.64, 6.608], [0.879, 4.951, 15.329], [5.216, 6.1, 6.421], [1.629, 1.094, 7.945], [1.822, 2.727, 11.334], [0.963, 3.523, 8.108], [5.692, 8.225, 12.008], [9.619, 6.936, 9.45], [1.095, 3.537, 16.0], [3.816, 0.756, 12.146], [0.016, 9.007, 13.368], [3.063, 3.253, 10.345], [6.322, 6.732, 11.94], [4.576, 0.417, 13.552], [6.573, 4.87, 8.514], [2.074, 9.091, 7.599], [6.72, 9.491, 11.915], [4.934, 1.599, 11.283], [6.255, 9.678, 18.413], [8.583, 6.341, 13.084], [7.959, 0.001, 12.074], [6.244, 4.941, 6.907], [4.938, 7.596, 6.949], [1.471, 7.997, 8.594], [6.199, 8.6, 7.221], [1.042, 6.544, 6.07], [1.518, 5.007, 5.786], [0.704, 3.779, 6.506], [9.646, 1.207, 20.08], [2.742, 1.452, 19.55], [6.346, 6.522, 22.896], [9.846, 4.0, 22.707], [4.179, 3.949, 17.644], [8.096, 5.407, 23.189], [8.092, 9.286, 24.642], [7.941, 5.455, 21.029], [6.346, 3.998, 22.705], [2.271, 3.584, 17.127], [2.845, 6.522, 22.898], [8.235, 6.53, 15.885], [4.595, 5.408, 23.188], [1.094, 0.16, 23.174], [8.099, 6.847, 24.709], [6.425, 4.067, 18.084], [9.845, 1.279, 22.888], [4.494, 0.24, 21.151], [3.444, 4.214, 19.548], [10.102, 6.74, 19.727], [9.702, 9.738, 19.1], [4.593, 9.287, 24.646], [4.596, 6.847, 24.712], [8.046, 8.154, 20.791], [6.343, 9.25, 22.693], [4.594, 4.033, 24.658], [9.846, 6.525, 22.887], [4.593, 1.592, 24.703], [9.846, 9.253, 22.691], [6.346, 7.997, 24.279], [6.548, 5.788, 16.838], [6.568, 0.26, 15.391], [2.845, 9.248, 22.692], [3.067, 6.452, 20.241], [10.029, 8.44, 20.665], [9.528, 4.828, 18.206], [4.756, 5.712, 21.135], [1.094, 5.408, 23.187], [9.846, 7.995, 24.274], [1.096, 4.034, 24.659], [1.095, 1.591, 24.705], [8.578, 3.037, 19.758], [2.845, 7.996, 24.279], [2.844, 1.274, 22.887], [4.486, 8.091, 20.21], [5.398, 9.068, 14.931], [9.845, 2.741, 24.287], [6.345, 2.74, 24.285], [1.02, 3.854, 12.084], [9.743, 4.795, 20.227], [8.094, 4.033, 24.661], [7.778, 4.176, 15.78], [2.844, 3.998, 22.703], [8.318, 1.225, 18.263], [0.43, 2.856, 20.293], [4.594, 0.158, 23.173], [1.09, 6.846, 24.709], [6.345, 1.275, 22.891], [6.495, 6.99, 20.659], [8.41, 3.291, 17.671], [8.095, 1.591, 24.707], [2.298, 3.137, 20.72], [0.876, 0.041, 21.014], [6.283, 6.783, 18.643], [1.736, 8.015, 20.55], [1.094, 9.286, 24.645], [2.85, 9.839, 20.568], [8.095, 0.161, 23.173], [4.575, 1.981, 17.39], [4.862, 5.015, 16.171], [4.729, 8.313, 18.099], [2.845, 2.74, 24.283], [1.355, 5.141, 20.972], [0.811, 5.966, 12.339], [6.106, 2.285, 20.386], [0.722, 8.141, 12.237], [0.935, 10.138, 14.072], [7.216, 8.332, 14.312], [3.303, 6.676, 18.275], [4.681, 8.309, 13.241], [3.03, 9.546, 18.569], [3.608, 5.977, 9.942], [2.537, 1.717, 12.385], [10.19, 2.808, 16.577], [2.92, 0.767, 17.403], [4.073, 9.709, 16.388], [8.153, 9.828, 17.591], [10.035, 10.431, 16.416], [5.562, 7.616, 16.32], [0.663, 6.846, 17.079], [10.23, 1.194, 14.885], [1.528, 2.216, 15.059], [6.117, 1.867, 14.317], [8.184, 0.591, 21.107]]}, "structure_after_r2SCAN": {"cell_angstrom": [10.5, 10.5, 30.0], "elements": "O O Si O Si O O O O O Si Si O O O O O O O Si O O Si O O O O O Si O O O O Si O Si O Si O O Si O O O Si O O O Si O Si Si Si Si Si O O O O O O O O O Si Si Si Si O Si O Si Hf O O O Hf Hf O O O O O O Hf Hf O O O O O O O O O O O O O O O Hf Hf O O Hf Hf O O Hf Hf O O O Hf O O Hf Hf Hf O Hf O O O O O Hf O O Hf Hf O Hf O O O O Hf Hf O O Hf Hf O Po Ra O O O O O O Po O O Po O Po O O Ra Po O Po O", "tags": "0001001101111000001110110011010100000101011001001011111111001111100000001122122121212221211112212222221121111222212211221121211222112111121211121111111111111111111111", "positions_angstrom": [[3.497, 2.172, 6.386], [4.709, 10.22, 8.713], [0.591, 2.062, 8.748], [7.535, 2.621, 9.493], [2.102, 1.363, 6.396], [1.678, 7.81, 5.288], [0.828, 1.905, 10.322], [5.548, 3.869, 10.61], [9.574, 1.588, 8.404], [8.522, 0.51, 10.648], [6.967, 4.068, 9.856], [7.847, 6.315, 11.603], [5.151, 8.338, 10.441], [1.025, 2.388, 5.731], [9.637, 4.157, 6.479], [4.038, 8.484, 5.94], [7.383, 0.137, 8.355], [5.687, 0.768, 6.546], [3.376, 10.076, 11.044], [8.487, 7.311, 14.409], [0.127, 5.949, 10.276], [10.448, 8.305, 9.021], [4.606, 2.634, 10.168], [7.913, 4.845, 10.911], [1.365, 6.654, 7.669], [8.922, 6.267, 8.1], [8.449, 7.35, 10.504], [2.567, 8.138, 9.817], [2.509, 8.99, 6.046], [9.279, 9.923, 12.84], [2.26, 10.498, 5.521], [7.574, 2.764, 15.564], [4.19, 7.248, 8.317], [8.236, 1.189, 9.223], [9.948, 6.637, 5.753], [6.011, 10.142, 7.687], [7.526, 5.428, 6.059], [3.952, 9.176, 9.796], [5.747, 3.474, 6.461], [2.714, 6.072, 11.862], [4.978, 2.168, 7.001], [9.974, 8.013, 14.48], [7.524, 1.38, 12.915], [4.911, 2.234, 8.644], [9.001, 5.64, 6.608], [0.882, 4.918, 14.984], [5.216, 6.1, 6.421], [1.629, 1.094, 7.945], [1.839, 2.673, 11.327], [0.963, 3.523, 8.108], [5.735, 8.222, 11.923], [9.615, 6.937, 9.44], [1.108, 3.573, 15.791], [3.815, 0.679, 12.12], [0.078, 9.003, 13.279], [3.093, 3.188, 10.375], [6.36, 6.737, 11.966], [4.572, 0.39, 13.545], [6.573, 4.87, 8.514], [2.074, 9.091, 7.599], [6.776, 9.489, 11.975], [4.951, 1.528, 11.287], [6.322, 9.637, 18.179], [8.615, 6.347, 13.048], [7.986, 0.031, 12.08], [6.244, 4.941, 6.907], [4.938, 7.596, 6.949], [1.471, 7.997, 8.594], [6.199, 8.6, 7.221], [1.042, 6.544, 6.07], [1.518, 5.007, 5.786], [0.704, 3.779, 6.506], [9.708, 1.168, 19.821], [2.815, 1.387, 19.222], [6.408, 6.488, 22.647], [9.908, 3.965, 22.457], [4.129, 4.014, 17.399], [8.158, 5.373, 22.939], [8.154, 9.252, 24.393], [8.018, 5.444, 20.787], [6.408, 3.964, 22.455], [2.185, 3.798, 16.996], [2.908, 6.487, 22.649], [8.306, 6.549, 15.815], [4.658, 5.374, 22.939], [1.156, 0.125, 22.925], [8.161, 6.813, 24.459], [6.477, 4.059, 17.844], [9.907, 1.244, 22.639], [4.511, 0.218, 20.901], [3.587, 4.091, 19.392], [10.155, 6.7, 19.508], [9.739, 9.686, 18.822], [4.655, 9.253, 24.397], [4.658, 6.812, 24.462], [8.11, 8.133, 20.554], [6.405, 9.216, 22.444], [4.656, 3.999, 24.408], [9.908, 6.49, 22.637], [4.656, 1.557, 24.454], [9.908, 9.219, 22.442], [6.409, 7.962, 24.03], [6.572, 5.777, 16.636], [6.62, 0.292, 15.308], [2.908, 9.214, 22.443], [3.113, 6.389, 20.031], [10.075, 8.41, 20.423], [9.591, 4.794, 17.99], [4.814, 5.733, 20.901], [1.157, 5.373, 22.938], [9.908, 7.961, 24.024], [1.158, 3.999, 24.41], [1.157, 1.556, 24.456], [8.664, 2.994, 19.528], [2.908, 7.962, 24.03], [2.907, 1.24, 22.638], [4.475, 8.092, 19.97], [5.464, 9.079, 14.78], [9.908, 2.706, 24.037], [6.407, 2.706, 24.036], [1.017, 3.771, 12.101], [9.812, 4.755, 19.999], [8.156, 3.999, 24.412], [7.822, 4.197, 15.532], [2.906, 3.963, 22.454], [8.319, 1.201, 18.016], [0.527, 2.793, 20.032], [4.656, 0.124, 22.923], [1.153, 6.812, 24.459], [6.407, 1.24, 22.641], [6.576, 6.949, 20.436], [8.445, 3.284, 17.463], [8.157, 1.557, 24.458], [2.377, 3.051, 20.499], [0.933, 0.005, 20.745], [6.335, 6.775, 18.433], [1.778, 7.945, 20.343], [1.156, 9.252, 24.396], [2.906, 9.745, 20.312], [8.157, 0.127, 22.924], [4.474, 2.062, 16.944], [4.92, 4.968, 15.908], [4.753, 8.289, 17.892], [2.907, 2.706, 24.033], [1.44, 5.068, 20.713], [0.785, 5.887, 12.28], [6.154, 2.138, 20.068], [0.691, 8.077, 12.161], [1.059, 10.115, 13.944], [7.316, 8.384, 14.289], [3.424, 6.527, 18.063], [4.7, 8.309, 13.136], [2.986, 9.455, 18.298], [3.583, 5.89, 9.94], [2.531, 1.632, 12.362], [10.196, 2.834, 16.306], [2.924, 0.716, 17.165], [4.16, 9.739, 16.235], [8.189, 9.826, 17.346], [10.051, 10.516, 16.176], [5.546, 7.573, 16.119], [0.658, 6.777, 16.895], [10.378, 1.201, 14.641], [1.671, 2.177, 15.024], [6.094, 1.872, 14.256], [8.281, 0.514, 20.852]]}, "run_times": ["melt and quench of 2 cells with the learned potential PET-MAD, 64 runs (166 atoms): 2,063 to 6,003 s each on 4 vCPUs (AMD EPYC, Intel Xeon).", "r²SCAN relaxation, 128 runs (166 atoms): 557 to 3,109 s each on 16 vCPUs (AMD EPYC, Intel Xeon).", "HSE06 single point, 4 runs (166 atoms): 847 to 1,569 s each on 16 vCPUs (AMD EPYC, Intel Xeon)."]}